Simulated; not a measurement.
{"formula": "MgMn2O4", "space_group": "I4_1/amd", "property": "magnetic ordering temperature, exchange couplings and magnons", "method": {"name": "r²SCAN linear response, with a classical Monte Carlo", "program": "The DFT code and UppASD 6.0.2"}, "notes": ["These values belong to the calculated collinear order, which may well not be the real one, and another order would have others.", "The spins are turned slightly, with all the electrons free to relax, and the energy is mapped on E = −Σ J e·e over pairs of unit vectors, so a positive J favours parallel spins.", "The response leaves out the U with which the crystal was relaxed.", "The model leaves out anisotropy, which can hold a collinear order against a small gain.", "The Curie–Weiss temperature is much rougher than an ordering temperature, and can have the wrong sign where couplings compete.", "A coupling's neighbours are the number of such pairs that an atom of its first site has, on average.", "With the same couplings, quantum spins S would have mean-field and Curie–Weiss temperatures (S + 1)/S times as large as these classical ones.", "The remaining notes are on the crystal's structure and ground state.", "In our tests on oxides, the gap in r²SCAN with a U missed measured ones by 0.5 eV on average, and was about as often too wide as too narrow.", "r²SCAN+U can choose the wrong magnetic order, or give one to a crystal that really has none."], "caution": "Some of these results are doubtful; see the notes after them.", "structure": {"origin_choice": 2, "cell": {"a": 5.727, "c": 9.333}, "sites": [["Mg", "4a", 0, 0.75, 0.125], ["Mn", "8d", 0, 0, 0.5], ["O", "16h", 0, 0.0242, 0.2538]], "relaxed_in": "r²SCAN+U (U = 1.7 eV on Mn)", "starting_structure": "a measured one from the Crystallography Open Database"}, "values": {"neel_temperature_K": null, "mean_field_temperature_K": null, "curie_weiss_temperature_K": -268, "model_keeps_the_order": false, "magnon_bandwidth_meV": null, "mean_spins_with_what_they_induce_μB": {"Mn": 3.95}, "chief_couplings": [{"pair": "Mn–Mn", "distance_Å": 2.86, "neighbours": 2, "spins": "opposed", "J_meV": -26.7}, {"pair": "Mn–Mn", "distance_Å": 3.09, "neighbours": 4, "spins": "half opposed", "J_meV": -4.5}, {"pair": "Mn–Mn", "distance_Å": 5.09, "neighbours": 8, "spins": "half opposed", "J_meV": 0.16}, {"pair": "Mn–Mn", "distance_Å": 5.73, "neighbours": 4, "spins": "parallel", "J_meV": -0.32}, {"pair": "Mn–Mn", "distance_Å": 6.18, "neighbours": 4, "spins": "parallel", "J_meV": 0.42}, {"pair": "Mn–Mn", "distance_Å": 6.18, "neighbours": 4, "spins": "parallel", "J_meV": 0.12}]}, "measured": ["Measured on MgMn2O4 (spinel): Curie-Weiss temperature -450 K.", "Measured on MgMn2O4 (spinel): Curie-Weiss temperature -500 K."], "ground_state": {"method": "r²SCAN+U", "program": "dft", "energy_above_hull_meV_per_atom": 0, "magnetic_order": "antiferromagnetic"}, "notes_on_the_results": {"notes": ["In this calculation it is an insulator.", "All of one atom's couplings add up to: Mn +53.5 meV. In such a sum each counts as positive where it favours this order. The model fades them out between 7 and 14 Å, and each sum is of the faded ones, though the chief couplings are given whole. In the model, parallel spins lie 62 meV per spin above this order, with the structure held.", "Cooled in UppASD, the model ends in a spiral or canted state, 0.13 meV per spin below this order. That gain is 0.5% of the cooled state's energy. In that state the Mn–Mn pairs at 3.09 Å that are opposed in this order have a mean cosine of 0.00, and the Mn–Mn pairs at 3.09 Å that are parallel in this order have a mean cosine of 0.00.", "In a classical Monte Carlo (UppASD) the cooled state orders at 40 K, against 211 K in mean field. Since that state isn't the collinear order that was calculated, neither of its temperatures is given as a value. Couplings from small turns may not hold so far from the calculated order, so they suggest only that turning some spins would lower it.", "The response is on a k-mesh of 125 points, with a smearing of 0.05 eV.", "For Cr, Mn, Fe and Ni, r²SCAN's couplings are usually too strong (judging by Alaei et al., arXiv:2504.15764). Classical spins order too low, which partly hides that in the temperature.", "The remaining notes are on the crystal's structure and ground state.", "In its magnetic order, a distortion strains the crystal by up to 0.4%, which is averaged out in the structure that is given."]}, "run_times": {"this_property": ["r²SCAN single point (14 atoms, 5×5×5 k-mesh, spin-polarised, light settings): 20 s on 4 vCPUs (AMD EPYC).", "r²SCAN single point with exchange couplings (14 atoms, 5×5×5 k-mesh, spin-polarised): 1.8 min on 16 vCPUs (Intel Xeon).", "UppASD, classical Heisenberg Monte Carlo temperature scan with the model's ground state (4 spins and 588 couplings per cell, supercells of some thousands of spins): 3.0 min on 2 vCPUs (AMD EPYC).", "Together these used 36 vCPU-minutes."]}}